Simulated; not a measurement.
{"formula": "CrSnS3", "space_group": "P2_1/m", "property": "orbital make-up of the electronic states", "method": {"name": "r²SCAN+rVV10, with Löwdin's projections of the states", "program": "our DFT code", "known_error": "In our tests on 61 crystals, our DFT code and VASP agreed within 0.05 eV on a centre and 1 point on a share nine times in ten, but another choice of orbitals often changes a share by 10 to 60% of itself, and typically moves a centre by 0.1 eV, or by 0.3 for an early metal's d and 0.7 for a metal's p."}, "notes": ["Our DFT code projects the states on free atoms' orbitals, made orthogonal by Löwdin's method, and our own script averages over energy, so counts and shares are approximate.", "A shell's centre is the mean energy of the middle 80% of its filled states, over all its element's atoms, and its marks are the means around their 10% and 90% points. Its count includes its share of the bonds, so a formally empty shell has one too.", "Energies are from the Fermi level, and states are counted down to −17 eV. A shell may have gaps between its marks, so its centre is a mean and needn't be a level. Weight in a distant band can pull a mark far out, and the centre too.", "Densities of states are of both spins, and are converged to about 5%, except beside narrow peaks and in dips. Those at the Fermi level are averaged over about 0.1 eV, so beside a steep edge they take in its tail.", "The rest of the states lies in shells that aren't named, such as most elements' outer s, or in no orbital, as between the atoms. Most metals' empty p shells aren't projected on, so their neighbours' counts and shares take in part of that weight.", "These states are calculated without spin–orbit coupling, which would split Sn 5p.", "The remaining notes are on the crystal's structure and ground state.", "r²SCAN+rVV10 can give a metal moments that are too large, or that the real one lacks, and can choose the wrong order."], "caution": "The crystal's structure or ground state is in some doubt; see the notes after the results.", "structure": {"cell": {"a": 6.424, "b": 3.635, "c": 8.727, "beta": 91.22}, "sites": [["Cr", "2e", 0.0759, 0.25, 0.1663], ["Sn", "2e", 0.4256, 0.25, 0.794], ["S", "2e", 0.0618, 0.25, 0.6862], ["S", "2e", 0.3759, 0.25, 0.338], ["S", "2e", 0.7718, 0.25, 0.9905]], "relaxed_in": "r²SCAN+rVV10", "starting_structure": "a calculated one from the Alexandria database"}, "values": {"filled_shells": {"Cr 3d": {"electrons_per_atom": 4.7, "centre_eV": -2.83, "lower_mark_eV": -6.0, "upper_mark_eV": -1.5}, "Sn 5s": {"electrons_per_atom": 1.5, "centre_eV": -7.08, "lower_mark_eV": -13.4, "upper_mark_eV": -0.8}, "Sn 5p": {"electrons_per_atom": 1.9, "centre_eV": null, "lower_mark_eV": null, "upper_mark_eV": -2.0}, "S 3p": {"electrons_per_atom": 4.6, "centre_eV": -3.73, "lower_mark_eV": -6.4, "upper_mark_eV": -1.8}}, "states_at_the_fermi_level_per_eV_per_atom": 0.073, "mean_states_per_eV_per_atom_in_ranges_from_the_fermi_level": {"−1.5 to 0 eV": 0.2, "−0.3 to 0 eV": 0.12, "0 to 0.3 eV": 0.11, "0 to 1.5 eV": 0.39}, "shares_at_the_fermi_level_percent": {"S 3p": 47, "Sn 5s": 22, "Cr 3d": 16, "Sn 5p": 8, "the rest": 7}, "states_at_the_fermi_level_per_eV_per_atom_of_its_element": {"Cr 3d": 0.058, "Sn 5s": 0.082, "Sn 5p": 0.028, "S 3p": 0.058}}, "ground_state": {"method": "r²SCAN+rVV10", "program": "our DFT code", "energy_above_hull_meV_per_atom": 76, "magnetic_order": "antiferromagnetic"}, "notes_on_the_results": {"notes": ["Part of Sn 5p lies far down, among the s bands, which pull its lower mark down to −14.0 eV, and can pull its centre too, which comes out at −6.54 eV, so neither is given as a value.", "Within 1.5 eV of the Fermi level the density of states, per eV and atom and averaged over about 0.1 eV, is highest (0.86) at +1.10 eV. It stays above half of that from +0.93 to +1.43 eV. Within 1.5 eV of the Fermi level it is lowest (0.070) at −0.05 eV.", "The remaining notes are on the crystal's structure and ground state.", "The ground state's bands, in r²SCAN+rVV10, touch or overlap only slightly, and that functional can close a real gap."]}, "run_times": {"this_property": ["Our DFT code, r²SCAN+rVV10 single point with density of states (20 atoms, 180 k-points, 720-point k-mesh for the density of states, spin-polarised): 1.9 min on 16 vCPUs (Intel Xeon)."]}}